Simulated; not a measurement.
{"formula": "AlAs", "space_group": "F-43m", "property": "the electronic and static permittivities, Born charges and optical vibrations at Γ", "method": {"name": "the dielectric response, starting from the crystal as relaxed in r²SCAN+D3", "program": "our DFT code", "run_in": "r²SCAN+D3", "as_run": ["Our DFT code calculated the response to a field and the vibrations at Γ by perturbation theory in r²SCAN+D3, for the relaxed crystal. The k-mesh may be coarse for the vibrations. It wasn't refined further, since a small error in their forces would change the static permittivity by under 4%."], "by_quantity": ["birefringence: r²SCAN+D3, of the electrons alone, at long wavelengths; in size", "refractive index: r²SCAN+D3, of the electrons alone, at long wavelengths"], "in_general": "Perturbation theory gives the electronic permittivity and, except in most magnets, the Born charges. Where it can't take the ground state's functional, another stands in. Harmonic vibrations give the ions' part. Against measurements, r²SCAN's electronic permittivity was typically 5% off (HSE06's 2%), at worst 31% high or 66% low, and the top frequency 3%. Across 120 crystals, r²SCAN's static permittivity was typically 4% off below 20, and 21% above. Our DFT code gives the electrons' response and force constants. A repeat uses VASP. Our own scripts take slopes where runs give only forces or Berry phases, impose symmetry and sum rules, find the modes, and apply Gonze and Lee's formulas."}, "caution": "Some of these results are doubtful; see the notes after them.", "structure": {"cell": {"a": 5.653}, "sites": [["Al", "4a", 0, 0, 0], ["As", "4c", 0.25, 0.25, 0.25]], "relaxed_in": "r²SCAN+D3", "starting_structure": "a measured one from the Crystallography Open Database"}, "values": {"electronic_permittivity": 8.16, "static_permittivity": 10.1, "refractive_index": 2.856, "birefringence": 0, "lowest_optical_vibration_at_Γ_in_cm⁻¹": 363, "highest_vibration_at_Γ_without_the_longitudinal_shift_in_cm⁻¹": 363, "highest_vibration_at_Γ_with_the_longitudinal_shift_in_cm⁻¹": 404}, "notes_on_the_results": {"notes": ["Our DFT code calculated the response to a field and the vibrations at Γ by perturbation theory in r²SCAN+D3, for the relaxed crystal. The k-mesh may be coarse for the vibrations. It wasn't refined further, since a small error in their forces would change the static permittivity by under 4%.", "Electronic permittivity ε∞, with the ions held: 8.16. Well below the gap and above the vibrations, the mean gives a refractive index of 2.856.", "Born charges in e, as means over directions: Al +2.16, As −2.16.", "Static permittivity, with the ions free and the cell held: 10.1. The ions' part comes from the vibration at 363 cm⁻¹, whose kinetic energy is 74% Al and 26% As.", "Optical vibrations at Γ, without the longitudinal shift, in cm⁻¹: 363* (×3). Those marked * are infrared-active. With the field that a long polar wave brings, the highest frequency in any direction is 404 cm⁻¹."]}, "run_times": {"this_calculation": ["Our DFT code, r²SCAN+D3 DFPT Γ-point phonons, permittivity and Born charges with their ground state (2 atoms, 7×7×7 k-mesh, 8×8×8 k-mesh for the field's response in a reduced basis): 22 s on 4 vCPUs (Intel Xeon)."]}}